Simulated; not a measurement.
{"formula": "Rb3KMn2Cl8", "space_group": "P-3m1", "property": "refractive index and optical absorption", "method": {"name": "r²SCAN+U+rVV10 by independent particles, moved to HSE06's gap, without excitons, local fields, phonons or spin–orbit coupling", "program": "dft", "known_error": "We have no test on magnets, and in our tests on 54 other crystals with direct gaps over 1.2 eV, it missed the refractive index measured below the gap by 3% on average."}, "notes": ["In a magnet one shift for all transitions is crude, and those within an ion's own shell, which colour many such crystals, are missing.", "The onsets share the error of HSE06's gap. We have no test on such salts of divalent manganese, and in our tests on ten ionic halides without moments, to which it gave 4 to 6 eV, HSE06 was 1.1 to 2.6 eV narrower than the measured band gap.", "The remaining notes are on the crystal's structure and ground state.", "In our tests on five chlorides and bromides, the gap in r²SCAN with a U was up to 1.5 eV too narrow.", "r²SCAN+U+rVV10 can choose the wrong magnetic order, or give one to a crystal that really has none."], "caution": "The crystal's structure or ground state is in some doubt; see the notes after the results.", "values": {"refractive_index_at_long_wavelengths": 1.59, "electronic_permittivity": 2.53, "refractive_index_at_589_nm": 1.61, "refractive_index_at_589_nm_by_polarisation": {"across c": 1.6, "along c": 1.63}, "birefringence_at_long_wavelengths": 0.037, "birefringence_at_589_nm": 0.039, "abbe_number": 44, "onset_of_direct_absorption_at_1_per_μm_eV": 5.39, "onset_above_band_gap_eV": 0.16, "onset_of_direct_absorption_at_10_per_μm_eV": 6.78, "direct_absorption_at_589_nm_per_μm": 0, "efficiency_of_an_ideal_solar_cell_0.5_μm_thick_by_direct_absorption_percent": 0.0}, "structure": {"cell": {"a": 7.461, "c": 9.326}, "sites": [["Rb", "1a", 0, 0, 0], ["Rb", "2d", "1/3", "2/3", 0.3975], ["K", "1b", 0, 0, 0.5], ["Mn", "2d", "1/3", "2/3", 0.8199], ["Cl", "2d", "1/3", "2/3", 0.0663], ["Cl", "6i", 0.1704, 0.8296, 0.7037]], "relaxed_in": "r²SCAN+U+rVV10 (U = 1.7 eV on Mn)", "starting_structure": "a calculated one from the Alexandria database"}, "ground_state": {"method": "r²SCAN+U+rVV10", "program": "dft", "energy_above_hull_meV_per_atom": 90, "magnetic_order": "antiferromagnetic", "kind_of_order_is_decided_in_this_method": false}, "notes_on_the_results": {"notes": ["Every transition is moved up by 0.74 eV, which makes the least direct gap 5.23 eV, as in HSE06. That is also its band gap.", "The transition across r²SCAN+U+rVV10's least direct gap, at Γ, is weak: its Kane energy 2|p|²/m is 0.90 eV, as a mean over polarisations (1.4 across c and 0.00 along c). That is summed over the 2 transitions within about 0.03 eV of the lowest. The first transition at that point whose mean Kane energy is 1 eV or more lies 1.86 eV higher.", "Some polarisation reaches 1 per μm at 5.30 eV, and at 5.55 eV all of them do, a spread of 0.25 eV. By axis, it is first reached at 5.30 eV across c and 5.55 eV along c.", "Up to 12 eV, the mean ε₂, smoothed by 0.1 eV, has peaks of 2.0 at 7.1 eV, 1.8 at 7.7 eV, 3.1 at 9.5 eV and 2.8 at 10.6 eV.", "The remaining notes are on the crystal's structure and ground state.", "The magnetic order is undecided, since the lowest states are too close to rank with confidence.", "The gap depends on the order: in r²SCAN+U+rVV10 and on the same k-points, another state, with a net moment of 10.0 μB per formula unit, has a gap that is 0.08 eV narrower."]}, "run_times": {"this_property": ["HSE06 single point with band energies (14 atoms, 18 k-points, bands at 2 k-points, spin-polarised): 61 s on 16 vCPUs (Intel Xeon).", "r²SCAN+U+rVV10 single point with independent-particle optics (14 atoms, 100 k-points, 149 bands, k·p interpolation between the k-points, spin-polarised): 1.8 min on 16 vCPUs (Intel Xeon).", "r²SCAN+U+rVV10 single point with independent-particle optics (14 atoms, 100 k-points, 1 k-point for the optics, 48 empty bands, spin-polarised): 55 s on 16 vCPUs (Intel Xeon).", "Together these used 59 vCPU-minutes."]}}